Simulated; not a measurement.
{"formula": "Cu3MoS4", "space_group": "P-43m", "property": "lattice thermal conductivity", "of": {"temperature_K": 600}, "method": {"name": "the phonons' Boltzmann equation with three-phonon, four-phonon and isotope scattering but none by electrons or spins, and wave-like tunnelling between branches, on forces from r²SCAN", "program": "The DFT code, phono3py 4.13 and FourPhonon 1.3, with our own scripts for the force constants", "known_error": "In our test on six metals, against the lattice's part in published calculations that have the electrons' scattering, three came within 15% and three were about 2 to 4 times too high, and four carbides and nitrides that we checked for their high values were 4 to 9 times too high."}, "notes": ["The crystal is taken as perfectly ordered, and any mixing of its elements on one kind of site, as in a solid solution, would usually lower the conductivity, and greatly if their masses differ widely.", "The conductivity is a mean over directions, for the perfect lattice as it is at 0 K, whether or not that survives to this temperature.", "The force constants were fitted to the forces in 78 randomly displaced supercells, without the long-range forces of Born charges, which need a gap.", "The forces are those of the ferromagnetic state that was calculated, at 0 K. Heat that the spins carry is left out, and so is their scattering of phonons. That scattering would lower the lattice's part, above all where the spins are disordered.", "In r²SCAN the crystal has no gap, or one of under 0.1 eV. Heat that electrons carry, which is most of a good metal's, is left out, and so is their scattering of phonons. In our test, InAs, InSb and black phosphorus, whose calculated gaps are under 0.1 eV, came within 13% of their measured conductivities. Cu, TiC and θ-TaN came within 15% of the lattice's part in published calculations that have that scattering, but W was 4 times as high. Al was about 2 to 3.5 times as high as published even without it. TiN, HfN, TaC and NbC, which were checked for their high values, were 4 to 9 times as high as published lattice parts.", "The strongest bonds set the cubic forces' share, which says little of a loosely held atom.", "The carriers' medians are weighted by the heat that each mode carries, and that of the free path needn't be the product of the other two. These medians follow whichever modes still carry the heat, so more scattering can raise them.", "Branches are counted from the lowest at each wavevector.", "The phonons' mesh has 1,331 wavevectors, and a listed mode's share of the heat is that of all its equivalent wavevectors together. The modes nearest Γ also stand for the longer waves that the mesh misses, so their shares, and those of the lowest frequencies, depend on the mesh. The four-phonon rates are sampled at random, so the lifetime and share of a mode that is scattered mostly that way can be far off.", "Tunnelling between branches is in the conductivity, and is left out of the shares of the heat and of the medians.", "The heat capacity and the diffusivity too are the vibrations' alone.", "The supercells' electrons are smeared by 0.2 eV, which weakens any anomaly that comes from the Fermi surface.", "Wavevectors q are in the reciprocal axes of the conventional cell.", "The remaining notes are on the crystal's structure and ground state.", "r²SCAN can give a metal moments that are too large, or that the real one lacks, and can choose the wrong order."], "caution": "Some of these results are doubtful; see the notes after them.", "values": {"conductivity_W_per_m_K": 1.5, "isotopically_pure_conductivity_W_per_m_K": 1.5, "conductivity_in_100_nm_grains_W_per_m_K": 1.2, "frequency_below_which_heat_is_carried_in_100_nm_grains_cm-1": {"50%": 44, "90%": 86}, "percent_of_heat_by_the_lowest_three_branches_in_100_nm_grains": 85, "lattice_thermal_diffusivity_mm2_per_s": 0.74, "isochoric_heat_capacity_MJ_per_m3_K": 1.99, "heat_carriers": {"median_free_path_nm": 19, "median_speed_km_per_s": 1.9, "median_lifetime_ps": 9.9, "percent_of_heat_capacity_that_carries_half_the_heat": 0.92}, "frequency_below_which_heat_is_carried_cm-1": {"50%": 37, "90%": 80}, "percent_of_heat_by_frequency_cm-1": {"0 to 20": 14, "20 to 40": 42, "40 to 60": 25, "60 to 80": 9, "80 to 100": 3, "100 to 120": 0, "120 to 140": 1, "140 to 160": 1, "over 160": 5}, "percent_of_heat_by_branch": {"1": 32, "2": 26, "3": 31, "4": 2, "5": 2, "6": 2, "7 to 24": 7}, "modes_that_carry_the_most_heat": [{"branch": 3, "at": "q = (1/11, 1/11, 0)", "equivalent_wavevectors": 12, "frequency_cm-1": 31, "speed_km_per_s": 3.7, "lifetime_ps": 20, "percent_of_heat": 7.5}, {"branch": 3, "at": "q = (1/11, 1/11, 1/11)", "equivalent_wavevectors": 8, "frequency_cm-1": 37, "speed_km_per_s": 3.6, "lifetime_ps": 20, "percent_of_heat": 4.1}, {"branch": 2, "at": "q = (1/11, 0, 0)", "equivalent_wavevectors": 6, "frequency_cm-1": 12, "speed_km_per_s": 2.0, "lifetime_ps": 61, "percent_of_heat": 4.1}, {"branch": 1, "at": "q = (1/11, 0, 0)", "equivalent_wavevectors": 6, "frequency_cm-1": 12, "speed_km_per_s": 2.0, "lifetime_ps": 61, "percent_of_heat": 4.1}, {"branch": 3, "at": "q = (1/11, 0, 0)", "equivalent_wavevectors": 6, "frequency_cm-1": 23, "speed_km_per_s": 4.1, "lifetime_ps": 15, "percent_of_heat": 3.9}, {"branch": 1, "at": "q = (1/11, 1/11, 0)", "equivalent_wavevectors": 12, "frequency_cm-1": 17, "speed_km_per_s": 2.1, "lifetime_ps": 32, "percent_of_heat": 3.8}, {"branch": 1, "at": "q = (2/11, 1/11, 0)", "equivalent_wavevectors": 24, "frequency_cm-1": 26, "speed_km_per_s": 1.9, "lifetime_ps": 21, "percent_of_heat": 3.4}, {"branch": 3, "at": "q = (2/11, 1/11, 0)", "equivalent_wavevectors": 24, "frequency_cm-1": 48, "speed_km_per_s": 3.4, "lifetime_ps": 5.2, "percent_of_heat": 2.6}], "heat_capacity_weighted_anharmonic_linewidth_percent_of_frequency": 6.6, "that_linewidth_without_four_phonon_scattering_percent": 3.7, "cubic_forces_at_classical_thermal_displacements_percent_of_harmonic": 30, "four_phonon_percent_of_heat_carrying_phonons_scattering": 21, "tunnelling_percent_of_conductivity": 9}, "structure": {"cell": {"a": 5.452}, "sites": [["Cu", "3c", 0, 0.5, 0.5], ["Mo", "1b", 0.5, 0.5, 0.5], ["S", "4e", 0.2584, 0.2584, 0.2584]], "relaxed_in": "r²SCAN", "starting_structure": "a calculated one, made by putting other elements into a structure from the Materials Project or the Crystallography Open Database and relaxing it with the learned potential PET-OMat"}, "ground_state": {"method": "r²SCAN", "program": "dft", "energy_above_hull_meV_per_atom": 83, "magnetic_order": "ferromagnetic"}, "notes_on_the_results": {"notes": ["Its phonons live so long that scattering by electrons, which is left out, may well dominate. So the conductivity may be several times too high, and fall too fast with temperature.", "The conductivity would be 28% higher without four-phonon scattering, and 2% lower in the relaxation-time approximation.", "Our own correction for the longest sound waves, which phono3py's mesh samples poorly, gives 11% of the conductivity.", "The grains' walls are taken to scatter every phonon. The conductivity in grains includes 0.14 W/(m K) of tunnelling, which was calculated again with the walls' scattering added to the modes' widths.", "Tunnelling isn't calculated again for the mean values without four-phonon scattering and with one isotope of each element, but is held at 0.14 W/(m K).", "By the fitted force constants, the lowest optical mode at Γ is 78 cm⁻¹, with 88% of its kinetic energy on Cu and 12% on S; and the lowest mode of the waves that double the cell, at M, is 42 cm⁻¹, with 75% of its kinetic energy on Cu and 25% on S. A mode can be low because its atoms are heavy, so these shares needn't show which atom is held most loosely.", "At 600 K its phonons are strongly damped. Heat then also shifts their frequencies, which is left out, and can change the value by a third or more.", "A separate calculation of its harmonic spectrum, by frozen waves, found no imaginary mode at its own wavevectors.", "The remaining notes are on the crystal's structure and ground state.", "The Mo ions lie on a symmetry axis and, by a rough count from the net moment, may have their d level partly filled. Uniform strains that split it led to no clearly lower state, but no run started from a Jahn–Teller distortion that alternates from ion to ion. So r²SCAN could have missed a gap that needs such a distortion, or an order of the orbitals or charges."]}, "run_times": {"this_property": ["Drawing of randomly displaced supercells: 1 s on 4 vCPUs (AMD EPYC).", "r²SCAN single point, 82 runs (spin-polarised): from 23 s (24 atoms, 40 k-points) to 85 s (40 atoms, 60 k-points) on 16 vCPUs, summing to 59 min.", "phono3py and FourPhonon, phonon Boltzmann transport with three-phonon scattering and randomly sampled four-phonon processes, after a fit of force constants to given forces (8 atoms, 1,331 three-phonon q-points): 72 s on 16 vCPUs (AMD EPYC).", "Together these used 16 vCPU-hours."]}}